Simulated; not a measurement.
{"formula": "Cu3PSe4", "space_group": "Pmn2_1", "property": "vacancy", "of": {"defect": "P vacancy", "charge": 0}, "method": {"name": "r²SCAN supercell, relaxed in a fixed cell", "program": "dft", "known_error": "In 25 pure metals the vacancy's energy was 0.3 eV from the measured one on average and up to 1.1 eV off, and five vacancies other than O's in compounds with a gap were 0.2 to 1.1 eV too low; no alloy or metallic compound was checked, and of magnetic compounds only two oxides, whose O vacancies were 0.3 and 0.9 eV too high."}, "notes": ["It is in a supercell of 64 atoms that repeats every 12.0 Å.", "In the compound the chemical potential of P is at most its element's, and wherever it is lower, the vacancy costs less by as much.", "A hybrid might put the form with bonded anions lowest, since a functional without exact exchange favours holes that are spread out. HSE with 34.5% exact exchange and spin–orbit coupling puts the Te–Te pair of CdTe's Cd vacancy 0.52 eV under the tetrahedral form (Kavanagh et al., arXiv:2103.00984).", "This functional tends to spread holes that may really be localised, with a distortion and a deep level, and no starting structure was made to localise a single one.", "Only the neutral defect was calculated, though in a crystal with a gap a charged one may cost less.", "The remaining notes are on the crystal's structure and ground state.", "r²SCAN puts Cu's and Ag's filled d levels too high, so such a compound's gap is typically 0.6 to 1.1 eV too narrow, and can close."], "caution": "Some of these results are doubtful; see the notes after them.", "structure": {"cell": {"a": 7.675, "b": 6.668, "c": 6.377}, "sites": [["Cu", "2a", 0, 0.1539, 0], ["Cu", "4b", 0.2465, 0.3242, 0.4897], ["P", "2a", 0, 0.8275, 0.4989], ["Se", "2a", 0, 0.1453, 0.623], ["Se", "2a", 0, 0.8214, 0.1423], ["Se", "4b", 0.2427, 0.6639, 0.6168]], "relaxed_in": "r²SCAN", "starting_structure": "a measured one from the Crystallography Open Database"}, "values": {"formation_energy_with_its_atom_put_in_its_element_eV": 1.9, "the_same_with_no_atom_moved_eV": 2.41, "element_as": "black P (space group Cmce; measured enthalpies usually start from red P or else from white P, which lies higher)", "change_of_net_moment_muB": null}, "ground_state": {"method": "r²SCAN", "program": "dft", "energy_above_hull_meV_per_atom": 0, "magnetic_order": "none"}, "notes_on_the_results": {"notes": ["Relaxing moves the nearest atoms: 4 Se by 0.06 to 0.21 Å inwards.", "It has no moment in this cell, where both spins share an odd number of electrons equally, though a lone vacancy would have at least one unpaired. The crystal's gap in r²SCAN is 0.34 eV, and the vacancy leaves 5.0 holes in the valence band or near it. Electrons or holes crowd the band of so small a cell, and an estimate of that, 0.07 eV, has been taken off the energy.", "A learned potential (PET-OMat) gave DFT its first guess, and found no other low minimum by pushing the atoms around this vacancy. Six further starting structures for DFT had a new bond or two between the vacancy's anions. Those gave no clearly lower form. Also relaxed: the same site from a starting structure with bonded anions, 0.57 eV higher (its largest move is Se's 0.61 Å and its shortest new contact is Se–Se at 2.50 Å)."]}, "run_times": {"this_property": ["The learned potential PET-OMat, relaxations of a supercell with a vacancy (63 atoms, 1 defect position): 54 s on 16 vCPUs (AMD EPYC).", "r²SCAN relaxation in a fixed cell, 8 runs (2×2×2 k-mesh): from 56 s (64 atoms, 5 steps) to 2.0 min (63 atoms, 10 steps) on 16 vCPUs (AMD EPYC), summing to 12 min.", "r²SCAN single point, 16 runs (63 atoms): from 30 s (2×2×2 k-mesh) to 4.2 min (2×2×2 k-mesh, spin-polarised) on 16 vCPUs (AMD EPYC), summing to 37 min.", "r²SCAN single point, 2 runs (16 atoms): 24 s (32 k-points) and 54 s (108 k-points) on 4 vCPUs (AMD EPYC).", "Together these used 13 vCPU-hours.", "Its runs, timed or not, include those on the perfect crystal, but not any shared ones behind its element's energy."]}}